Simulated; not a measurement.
{"formula": "HfZr5", "space_group": "P6/mmm", "property": "plasma frequency and Fermi velocity", "method": {"name": "r²SCAN", "program": "The DFT code and BoltzTraP2 26.3.1", "known_error": "In our tests on 28 metals, its plasma frequencies missed the measured ones by 13% in the median and were mostly too high, most of all in the magnets Fe and FeSn, at 1.7 and 2.6 times the measured."}, "notes": ["BoltzTraP2 interpolated the bands from 1905 irreducible k-points. The sums over the Fermi surface are at 300 K, without spin–orbit coupling. The plasma frequency is Drude's, unscreened. All electrons are taken to have one mean free path λ, which isn't calculated. Correlations that make electrons heavier are left out."], "structure": {"cell": {"a": 5.026, "c": 6.282}, "sites": [["Hf", "1a", 0, 0, 0], ["Zr", "1b", 0, 0, 0.5], ["Zr", "4h", "1/3", "2/3", 0.2486]], "relaxed_in": "r²SCAN", "starting_structure": "a calculated one from the Alexandria database"}, "values": {"plasma_frequency_eV": 3.75, "rms_fermi_velocity_1e5_m_per_s": 4.14, "resistivity_times_mean_free_path_1e-16_ohm_m2": 15.2, "lowest_plasma_frequency_eV": 3.72, "highest_plasma_frequency_eV": 3.81, "resistivity_times_mean_free_path_along_best_axis_1e-16_ohm_m2": 14.8, "resistivity_times_mean_free_path_along_worst_axis_1e-16_ohm_m2": 16.2}, "ground_state": {"method": "r²SCAN", "program": "dft", "energy_above_hull_meV_per_atom": 1, "magnetic_order": "none"}, "notes_on_the_results": {"notes": ["The plasma frequency is 3.72 eV in the ab plane and 3.81 along c, with a root mean square of 3.75. On their own k-mesh, these sums have 0.72 states per eV and atom at the Fermi level.", "The resistivity times λ is 14.8 × 10⁻¹⁶ Ω m² in the ab plane and 16.2 along c, with a harmonic mean of 15.2."]}, "run_times": {"this_property": ["r²SCAN single point with band energies, 2 runs (6 atoms, 448 k-points): 10 s (bands at 60 k-points) and 12 s (bands at 126 k-points) on 4 vCPUs (AMD EPYC).", "r²SCAN single point with band energies, 7 runs (6 atoms, 448 k-points): from 6 s (bands at 320 k-points) to 22 s (bands at 1,905 k-points) on 16 vCPUs (AMD EPYC), summing to 70 s.", "BoltzTraP2, band interpolation and Boltzmann transport, 5 runs (6 atoms, 9 bands): from 4 s (60 irreducible k-points) to 32 s (1,905 irreducible k-points) on 4 vCPUs (AMD EPYC), summing to 55 s.", "Together these used 24 vCPU-minutes."]}}